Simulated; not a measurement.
{"series": "Loss of Br from TiBrₙ as a radical, in the gas", "what_changes": "the number of ligands, n", "about": "These values are gathered from the members' own records, and the series may have further members that aren't given here. A pair of members is compared in the methods that have both. The methods disagree on it if two put it in opposite orders, each by more than any stated margin, and it's otherwise too close to tell if one is within that margin. Signs are counted likewise. A percentage is null where the mean size is within the margin. Agreement between methods doesn't show that they're right.", "quantities": [{"quantity": "the reaction's enthalpy at 298 K, in kJ/mol", "methods_and_checks": ["Single points, in Gaussian bases, on PBE0-D3(BJ) structures, with shared vibrational and spin–orbit terms. CCSD(T) is in a triple-zeta basis, with MP2's correction to quadruple zeta. A member may never have been made. The check that follows covers only the members that are marked as within it. On 30 measured transition metals' bond enthalpies (nearly all to F, Cl or methyl, and none of them to Zr or Hf), ωB97M-V is off by a mean of 18 kJ/mol (4.8%), and passes the marks that were set beforehand."], "members": [{"member": "TiBr4", "note": "It's within the check. ωB97M-V's reaction energy is 44 kJ/mol below CCSD(T)'s 334 (both electronic), so the main value is unsure.", "ωB97M-V": 271.9, "PBE0-D3(BJ)": 302.8, "r²SCAN-D4": 338.3, "ωB97M(2)": 322.6, "CCSD(T)": 316.0}, {"member": "TiBr3", "note": "It's within the check. ωB97M-V's reaction energy is 29 kJ/mol below CCSD(T)'s 388 (both electronic), so the main value is unsure.", "ωB97M-V": 342.2, "PBE0-D3(BJ)": 362.9, "r²SCAN-D4": 386.3, "ωB97M(2)": 366.2, "CCSD(T)": 370.9}, {"member": "TiBr2", "note": "It's within the check.", "ωB97M-V": 411.4, "PBE0-D3(BJ)": 413.5, "r²SCAN-D4": 417.8, "ωB97M(2)": 430.9, "CCSD(T)": 436.2}, {"member": "TiBr", "note": "It's within the check. The methods disagree on the spin of Ti: the quintet is lower in r²SCAN-D4. Every value is for the triplet.", "ωB97M-V": 351.5, "PBE0-D3(BJ)": 396.9, "r²SCAN-D4": 430.2, "ωB97M(2)": 355.4, "CCSD(T)": 348.0}], "agreement": {"margin": 4.0, "all methods": {"on_each_member's_sign": {"agree": 4, "disagree": 0}, "on_each_pair's_order": {"agree": 4, "disagree": 2}}, "PBE0-D3(BJ) against ωB97M-V": {"on_each_member's_sign": {"agree": 4, "disagree": 0}, "on_each_pair's_order": {"agree": 6, "disagree": 0}, "mean_difference": 24.8, "mean_absolute_difference_as_percent_of_the_mean_size": 7.2, "mean_absolute_difference_in_changes_between_members_as_percent_of_their_mean_size": 32.7}, "r²SCAN-D4 against ωB97M-V": {"on_each_member's_sign": {"agree": 4, "disagree": 0}, "on_each_pair's_order": {"agree": 5, "disagree": 1}, "mean_difference": 48.9, "mean_absolute_difference_as_percent_of_the_mean_size": 14.2, "mean_absolute_difference_in_changes_between_members_as_percent_of_their_mean_size": 55.9}, "ωB97M(2) against ωB97M-V": {"on_each_member's_sign": {"agree": 4, "disagree": 0}, "on_each_pair's_order": {"agree": 5, "disagree": 1}, "mean_difference": 24.5, "mean_absolute_difference_as_percent_of_the_mean_size": 7.1, "mean_absolute_difference_in_changes_between_members_as_percent_of_their_mean_size": 33.9}, "CCSD(T) against ωB97M-V": {"on_each_member's_sign": {"agree": 4, "disagree": 0}, "on_each_pair's_order": {"agree": 5, "disagree": 1}, "mean_difference": 23.5, "mean_absolute_difference_as_percent_of_the_mean_size": 7.3, "mean_absolute_difference_in_changes_between_members_as_percent_of_their_mean_size": 34.3}}}, {"quantity": "the length of the bond that breaks, in Å", "methods_and_checks": ["Relaxed in PBE0-D3(BJ), in the DFT code. On 33 measured gas-phase bond lengths, PBE0-D3(BJ) is off by a mean of 0.009 Å (0.5%), and passes the marks that were set beforehand."], "members": [{"member": "TiBr4", "PBE0-D3(BJ)": 2.311}, {"member": "TiBr3", "PBE0-D3(BJ)": 2.337}, {"member": "TiBr2", "PBE0-D3(BJ)": 2.381}, {"member": "TiBr", "PBE0-D3(BJ)": 2.403}]}]}